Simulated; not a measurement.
{"material": "amorphous Hf₀.₉P₀.₁O₂.₀₅ on GaN", "family": "amorphous insulators on GaN and silicon carbide", "design": {"channel": "GaN", "host": "Hf", "guest": "P", "share": 0.1, "nitrogen": 0}, "what": "one cell of amorphous Hf₀.₉P₀.₁O₂.₀₅", "formula": "Hf32O74P4", "method": "Quenched from the melt with the learned potential PET-MAD, which also gave the vibrations, and relaxed with its cell in r²SCAN (our DFT code). The gap with vibrations is from one snapshot, so its difference from the gap at rest is noisy. A gap is at Γ. It passes over one filled level for every 20 anions, and up to as many empty ones that are spread over fewer than ten atoms. The optical permittivity is from r²SCAN in VASP.", "check_against_measurements": {"summary": "Barriers for holes were compared with 18 photoemission values from three groups, mostly of simple oxides on GaN. A change of insulator within one group's values was 0.63 eV off, against 1.03 eV for predicting no change, but among the metal oxides alone it was hardly better than predicting no change. Barriers for electrons failed the same check (1.6 eV off, no better than no change), and oxynitrides, the interface's own dipole and the other properties are unchecked.", "properties": {"barrier for holes": {"bar": "missed, with an error in a change of 0.63 eV, where 0.5 was allowed and predicting no change gives 1.03", "least_change_taken_as_resolved": "0.65 eV"}}, "failed": {"barrier for electrons": "an error in a change of 1.63 eV, against a bar of 0.50 and 1.60 for predicting no change"}}, "known_limit": "Against 12 measured cases on GaN and SiC, ten of this method's conduction edges were within about 0.8 eV, as often high as low. MgO's was about 3 eV too low, and that of an oxide of Al and Ti 1.5 eV too high. So a change in the barrier for electrons between insulators was no better than predicting none.", "caveats": ["By our own rule, a cell is partly crystallised if its cations' strongest Bragg peak is over half a perfect crystal's. Glassy ones have 0.15 to 0.4 of it, and some lie between.", "The hybrid's gaps of these glasses can miss those of real films by about 2 eV either way. Silica's is 9.9 eV against a measured 8.9 (Afanas'ev and Stesmans, 2000), and MgO's barriers on GaN are 2.3 eV for holes and 0.1 for electrons, against a measured 1.2 and 2.8 (Supardan and colleagues, 2019)."], "quench_ps": 13.8, "partly_crystallised": false, "density_g_cm3": 7.964, "optical_permittivity_zz": 3.787, "gap_ev": {"r2scan": 4.737, "hse06": 5.866, "dielectric_dependent_pbe0": 6.772, "dielectric_dependent_pbe0_with_vibrations": 6.564}, "cations": {"Hf": {"anions_around": 6.375, "median_bond_angstrom": 2.101}, "P": {"anions_around": 4.0, "median_bond_angstrom": 1.54}}, "largest_force_left_ev_angstrom": 0.027, "structure_from_learned_potential": {"lattice_angstrom": [[11.371, 0.0, 0.0], [0.0, 11.371, 0.0], [0.0, 0.0, 11.371]], "sites_fractional": [["O", 0.9185, 0.8711, 0.7042], ["O", 0.5184, 0.6079, 0.7747], ["O", 0.4699, 0.0722, 0.1328], ["O", 0.5126, 0.9041, 0.2655], ["O", 0.329, 0.9587, 0.9547], ["Hf", 0.8448, 0.0294, 0.5861], ["O", 0.0902, 0.3564, 0.3002], ["O", 0.0824, 0.3416, 0.7769], ["O", 0.6884, 0.475, 0.2768], ["P", 0.0264, 0.2747, 0.3912], ["O", 0.5951, 0.2444, 0.9576], ["Hf", 0.044, 0.5104, 0.8679], ["O", 0.5106, 0.8985, 0.5009], ["O", 0.3999, 0.0861, 0.329], ["Hf", 0.3445, 0.8304, 0.5267], ["O", 0.8381, 0.7404, 0.0953], ["Hf", 0.3305, 0.6087, 0.7354], ["Hf", 0.284, 0.1343, 0.4471], ["Hf", 0.0455, 0.5197, 0.3799], ["Hf", 0.2447, 0.3231, 0.8708], ["Hf", 0.6255, 0.5623, 0.4182], ["O", 0.5843, 0.2351, 0.6441], ["O", 0.2223, 0.5045, 0.8225], ["Hf", 0.4959, 0.0961, 0.9623], ["O", 0.1127, 0.3902, 0.9923], ["O", 0.8796, 0.4409, 0.7617], ["O", 0.5346, 0.4084, 0.4807], ["O", 0.3252, 0.4582, 0.2578], ["O", 0.3363, 0.4045, 0.0231], ["O", 0.9403, 0.0159, 0.4433], ["O", 0.4152, 0.1297, 0.5605], ["Hf", 0.2075, 0.0624, 0.0617], ["O", 0.7575, 0.3154, 0.1392], ["O", 0.9335, 0.6191, 0.2845], ["O", 0.4634, 0.6034, 0.3675], ["O", 0.5428, 0.3549, 0.1608], ["Hf", 0.8849, 0.7575, 0.3969], ["Hf", 0.9265, 0.0406, 0.2731], ["Hf", 0.6833, 0.2857, 0.5095], ["O", 0.8602, 0.2252, 0.8859], ["O", 0.9253, 0.2167, 0.3252], ["O", 0.7576, 0.9482, 0.2544], ["O", 0.292, 0.7761, 0.3637], ["O", 0.6268, 0.5214, 0.9866], ["O", 0.1361, 0.112, 0.8965], ["Hf", 0.0055, 0.6704, 0.1215], ["O", 0.7015, 0.7205, 0.3668], ["Hf", 0.758, 0.8532, 0.7948], ["O", 0.3025, 0.9467, 0.1909], ["O", 0.2809, 0.2085, 0.7247], ["O", 0.011, 0.6296, 0.7258], ["O", 0.3144, 0.3045, 0.4753], ["O", 0.0977, 0.0283, 0.2304], ["Hf", 0.7721, 0.9084, 0.0737], ["Hf", 0.2931, 0.0369, 0.7913], ["O", 0.1544, 0.7605, 0.1848], ["P", 0.5603, 0.6883, 0.6766], ["Hf", 0.417, 0.3004, 0.6448], ["Hf", 0.2914, 0.6398, 0.2464], ["O", 0.2304, 0.9647, 0.465], ["O", 0.9145, 0.5538, 0.9948], ["O", 0.1076, 0.6646, 0.9709], ["Hf", 0.0682, 0.7759, 0.6465], ["Hf", 0.2059, 0.3819, 0.1452], ["O", 0.2036, 0.5623, 0.4261], ["P", 0.423, 0.9963, 0.2314], ["O", 0.595, 0.812, 0.7148], ["O", 0.1071, 0.9156, 0.0024], ["O", 0.3563, 0.6911, 0.0992], ["Hf", 0.5431, 0.0256, 0.6302], ["Hf", 0.6516, 0.9026, 0.3932], ["O", 0.7869, 0.8625, 0.5094], ["O", 0.7525, 0.4491, 0.5309], ["Hf", 0.1435, 0.8792, 0.3218], ["O", 0.3659, 0.9365, 0.6662], ["O", 0.869, 0.0713, 0.1014], ["O", 0.867, 0.925, 0.9209], ["Hf", 0.7634, 0.1877, 0.0168], ["Hf", 0.7553, 0.6325, 0.968], ["O", 0.6748, 0.0626, 0.4909], ["Hf", 0.836, 0.5635, 0.6502], ["Hf", 0.3614, 0.4674, 0.4369], ["Hf", 0.2466, 0.7829, 0.9968], ["O", 0.9877, 0.3727, 0.4779], ["O", 0.4796, 0.0631, 0.7945], ["O", 0.6594, 0.6339, 0.599], ["O", 0.2344, 0.7178, 0.6234], ["Hf", 0.0209, 0.9824, 0.8501], ["O", 0.6812, 0.8009, 0.9533], ["O", 0.9651, 0.8518, 0.2677], ["Hf", 0.5061, 0.3973, 0.9817], ["O", 0.4511, 0.6942, 0.596], ["O", 0.6616, 0.2631, 0.3295], ["O", 0.4251, 0.3652, 0.8177], ["O", 0.1462, 0.9111, 0.7498], ["Hf", 0.9321, 0.266, 0.7358], ["O", 0.0532, 0.8007, 0.47], ["O", 0.3366, 0.1774, 0.9507], ["O", 0.7825, 0.669, 0.7934], ["O", 0.109, 0.1872, 0.4473], ["O", 0.1248, 0.5461, 0.1992], ["O", 0.7103, 0.0035, 0.7146], ["O", 0.2118, 0.2109, 0.1512], ["P", 0.6593, 0.3516, 0.227], ["O", 0.6643, 0.035, 0.0025], ["O", 0.9292, 0.6171, 0.508], ["O", 0.3553, 0.4708, 0.6179], ["O", 0.8289, 0.2171, 0.5905], ["O", 0.3159, 0.7347, 0.8514], ["O", 0.9686, 0.0917, 0.713]]}, "structure_after_r2scan": {"lattice_angstrom": [[11.273, -0.154, -0.34], [-0.154, 11.319, -0.108], [-0.34, -0.108, 11.484]], "sites_fractional": [["O", 0.9212, 0.8645, 0.7123], ["O", 0.521, 0.5966, 0.7682], ["O", 0.4294, 0.087, 0.1272], ["O", 0.5113, 0.9232, 0.2495], ["O", 0.3476, 0.9573, 0.9324], ["Hf", 0.8338, 0.0334, 0.585], ["O", 0.1228, 0.3464, 0.3266], ["O", 0.0694, 0.3383, 0.7751], ["O", 0.7017, 0.4784, 0.2774], ["P", 0.0373, 0.2925, 0.4143], ["O", 0.5959, 0.2361, 0.9684], ["Hf", 0.0379, 0.509, 0.8651], ["O", 0.5065, 0.8995, 0.4998], ["O", 0.3832, 0.0767, 0.3357], ["Hf", 0.3423, 0.8226, 0.5387], ["O", 0.8385, 0.7328, 0.0967], ["Hf", 0.3273, 0.5959, 0.731], ["Hf", 0.2528, 0.1234, 0.4438], ["Hf", 0.0588, 0.5321, 0.3614], ["Hf", 0.2351, 0.3201, 0.8687], ["Hf", 0.6398, 0.5664, 0.4146], ["O", 0.5673, 0.2291, 0.6216], ["O", 0.2176, 0.4979, 0.8168], ["Hf", 0.4995, 0.0789, 0.9599], ["O", 0.1058, 0.3888, 0.9847], ["O", 0.8718, 0.4424, 0.7651], ["O", 0.542, 0.4129, 0.4631], ["O", 0.3171, 0.4673, 0.2462], ["O", 0.3293, 0.3957, 0.0253], ["O", 0.9334, 0.9953, 0.45], ["O", 0.3715, 0.1096, 0.5874], ["Hf", 0.2356, 0.07, 0.0367], ["O", 0.7649, 0.3202, 0.1434], ["O", 0.9379, 0.6437, 0.296], ["O", 0.472, 0.6023, 0.3631], ["O", 0.546, 0.3559, 0.1627], ["Hf", 0.8832, 0.7924, 0.3871], ["Hf", 0.9451, 0.0504, 0.2884], ["Hf", 0.6759, 0.2877, 0.5004], ["O", 0.8509, 0.2239, 0.8967], ["O", 0.9354, 0.2248, 0.3464], ["O", 0.7733, 0.9307, 0.2688], ["O", 0.3196, 0.7921, 0.3627], ["O", 0.6195, 0.5152, 0.9864], ["O", 0.1434, 0.116, 0.8839], ["Hf", 0.003, 0.6557, 0.1201], ["O", 0.6968, 0.7272, 0.3619], ["Hf", 0.7617, 0.8532, 0.7967], ["O", 0.2875, 0.9407, 0.1806], ["O", 0.263, 0.2165, 0.7224], ["O", 0.0126, 0.6245, 0.7251], ["O", 0.3371, 0.2847, 0.4594], ["O", 0.125, 0.054, 0.3103], ["Hf", 0.7889, 0.9056, 0.0805], ["Hf", 0.299, 0.0397, 0.7638], ["O", 0.1586, 0.7263, 0.206], ["P", 0.5595, 0.6784, 0.6735], ["Hf", 0.4012, 0.2926, 0.6463], ["Hf", 0.3269, 0.652, 0.2525], ["O", 0.2293, 0.9515, 0.4851], ["O", 0.9086, 0.5531, 0.9855], ["O", 0.1115, 0.6616, 0.9769], ["Hf", 0.0565, 0.7667, 0.6315], ["Hf", 0.1941, 0.3754, 0.1401], ["O", 0.2221, 0.5749, 0.4082], ["P", 0.4071, 0.0032, 0.2284], ["O", 0.5985, 0.8015, 0.7148], ["O", 0.1268, 0.9189, 0.992], ["O", 0.3687, 0.7068, 0.1015], ["Hf", 0.5399, 0.0336, 0.6265], ["Hf", 0.6403, 0.9039, 0.3912], ["O", 0.7708, 0.8706, 0.5139], ["O", 0.7596, 0.4525, 0.5246], ["Hf", 0.1579, 0.8736, 0.3222], ["O", 0.3905, 0.9166, 0.6813], ["O", 0.8748, 0.0753, 0.1213], ["O", 0.8759, 0.9329, 0.9274], ["Hf", 0.7652, 0.186, 0.0282], ["Hf", 0.7475, 0.6303, 0.9634], ["O", 0.6669, 0.0708, 0.4855], ["Hf", 0.8352, 0.5698, 0.6519], ["Hf", 0.3669, 0.4543, 0.4257], ["Hf", 0.2561, 0.7798, 0.9882], ["O", 0.9943, 0.4067, 0.473], ["O", 0.4874, 0.0844, 0.7896], ["O", 0.6561, 0.6273, 0.5973], ["O", 0.2252, 0.707, 0.6254], ["Hf", 0.0282, 0.978, 0.8413], ["O", 0.6876, 0.8035, 0.951], ["O", 0.9843, 0.8739, 0.2478], ["Hf", 0.4994, 0.3852, 0.9829], ["O", 0.4463, 0.6813, 0.5916], ["O", 0.6708, 0.2628, 0.3241], ["O", 0.4204, 0.3693, 0.8153], ["O", 0.1497, 0.9155, 0.7338], ["Hf", 0.914, 0.2652, 0.7472], ["O", 0.0648, 0.7931, 0.4524], ["O", 0.3487, 0.1812, 0.9415], ["O", 0.7829, 0.6693, 0.7953], ["O", 0.1037, 0.2121, 0.4988], ["O", 0.0692, 0.504, 0.1876], ["O", 0.7082, 0.0027, 0.7118], ["O", 0.1879, 0.2023, 0.1328], ["P", 0.6677, 0.3547, 0.2263], ["O", 0.6635, 0.0272, 0.0238], ["O", 0.9077, 0.674, 0.5319], ["O", 0.3463, 0.4596, 0.603], ["O", 0.8217, 0.2229, 0.591], ["O", 0.3213, 0.7205, 0.8511], ["O", 0.9552, 0.0919, 0.7202]]}, "run_times": ["r²SCAN and HSE06 on the channel's crystal in our DFT code (4 atoms): 11 s on 16 vCPUs (Intel Xeon).", "melt, quench and vibrations of the glass with PET-MAD, 6 runs (110 atoms): 2,249 to 2,726 s each on 4 vCPUs (AMD EPYC).", "r²SCAN relaxation of the glass in our DFT code, 6 runs (110 atoms): 255 to 842 s each on 16 vCPUs (AMD EPYC).", "levels of the glass in our DFT code, once with HSE06 and twice with dielectric-dependent PBE0, 6 runs (110 atoms): 584 to 987 s each on 16 vCPUs (AMD EPYC, Intel Xeon).", "melt and quench of the insulator on the channel with PET-MAD, 10 runs (287 atoms): 633 to 1,623 s each on 16 vCPUs (AMD EPYC, Intel Xeon).", "r²SCAN relaxation of the stack in our DFT code, 10 runs (377 atoms): 579 to 1,246 s each on 16 vCPUs (AMD EPYC)."]}